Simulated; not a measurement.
{"subject": "a clean grain boundary", "material": "Ru (hcp)", "boundary": "(11-27)[1-100] symmetric tilt boundary", "method": "Plane-wave PAW DFT in our DFT code, at 0 K, without vibrations or spin–orbit coupling. The cell is a periodic bicrystal of 86 atoms, with two equivalent boundaries about 12 Å apart. r²SCAN relaxed its atoms (to 0.01 eV/Å, from a shaken start in place of the program's test for saddles) and its third vector, with the other two held at r²SCAN's bulk lattice. The boundary's energy is the bicrystal's excess over the perfect crystal, on the same k-points in the plane. The work of separation is the energy to part one boundary into two faces in the same repeat, so it has no plastic work and no larger reconstruction. The faces are as the cut leaves them, and may keep part of the boundary. r²SCAN relaxed the faces on a coarser mesh, and their energy is on the bicrystal's. The values in PBEsol and RPBE are single points on r²SCAN's structures, scaled evenly to each method's own bulk volume. The bicrystal's mesh has 78 k-points, a Gaussian smearing of 0.15 eV is extrapolated to none, and the smooth cutoff's middle is 450 eV in r²SCAN, 450 eV in PBEsol and 450 eV in RPBE. The search for lower electronic states was on for these energies.", "search": "Potentials only proposed the structures. 599 trials, many with annealing, varied the grains' slide and the boundary's number of atoms, in repeats of up to 2 coincidence cells. Most ran on the learned potential NEP89, and the learned potential PET-MAD ranked the best. The first two searches, which were independent, ended on the same energy. r²SCAN relaxed 5 candidates, and this is the lowest that ended soundly, or the simplest within 0.003 J/m² plus 0.7% of it. The cut is the weakest that the potential found among 81 flat and wavy ones, with the two weakest compared in r²SCAN.", "lab_check": "This sort missed its lab check, of clean boundaries in metals. The median of three of our higher-energy boundaries stood for a polycrystal. The energies were measured hot, and ours are at 0 K. Works of separation are unchecked.", "our_tests": "These are of samples from all our crystals. Of 62 boundaries searched again, about three times as long and from other seeds, 4 fell by 3 to 5% in energy and no other by over 1%. In 30, grains 1.7 times as thick changed the energy by 1.3% on average (at most 6.5%), and the excess volume by 0.03 Å (10% of its mean). Relaxing 13 again, with no symmetry and the program's own tolerances and test for saddles, left 12 within 0.5%, while one grain of the other transformed. On six, VASP's r²SCAN was within 3% of our DFT code's in the work of separation, and in the energy within 4%, or 0.003 J/m² for a twin of 0.02.", "geometry": {"relation": "The upper grain is the lower one turned by 180° about the boundary's normal.", "disorientation_deg": 48, "lower_grain's_directions": {"x": "[1-100]", "y": "[7 7 -14 -6]"}, "r²SCAN_lattice_constants_A": [2.704, 2.704, 4.262], "in_series": ["symmetric tilt about [1-100], at 48° (the tilt angle, which is 0° on (0001))"]}, "boundary_energy_J_m2": {"r²SCAN": 2.16, "PBEsol": 2.298, "RPBE": 1.966}, "work_of_separation_J_m2": {"r²SCAN": 4.55, "PBEsol": 4.91, "RPBE": 3.78}, "agreement": "The methods agree on the sign of the boundary's energy, and span 15% of r²SCAN's value. The methods agree on the sign of the work of separation, and span 25% of r²SCAN's value.", "r²SCAN_form": {"about": "A bond joins atoms within 3.24 Å. An atom is disturbed if its nearest shells, of twelve or more atoms, lie, as a root mean square, over a tenth of the shortest bond from their places in either grain. A hole's radius is the distance from its middle to the nearest nucleus. Counts are for one boundary.", "excess_volume_A3_per_A2": 0.29, "repeat_in_coincidence_cells": 1, "repeat's_area_A2": 48.6, "the_boundary's_plane_is": "a mirror", "disturbed_atoms_per_nm2": 30.9, "net_bonds_missing_per_nm2": 10.3, "bonds_cut_in_separation_per_nm2": 51.4, "shortest_distances_A": {"bicrystal": {"Ru–Ru": 2.37}, "bulk": {"Ru–Ru": 2.64}}, "roomiest_hole's_radius_A": {"bicrystal": 2.09, "bulk": 1.89}}, "r²SCAN_sites": {"about": "The 12 most disturbed of the boundary's unlike sites, and then the bulk's.", "columns": ["element", "height_over_the_boundary_A", "in_each_repeat", "bonds", "shortest_bond_A", "mean_bond_A", "voronoi_volume_A3", "bader_charge_e"], "rows": [["Ru", 0.0, 1, 11, 2.41, 2.7, 13.6, -0.04], ["Ru", 0.0, 1, 11, 2.62, 2.82, 16.2, 0.04], ["Ru", 0.0, 1, 10, 2.54, 2.62, 13.9, -0.02], ["Ru", 0.0, 1, 14, 2.58, 2.88, 15.9, -0.02], ["Ru", 0.0, 1, 12, 2.52, 2.74, 14.6, -0.05], ["Ru", 1.27, 2, 11, 2.53, 2.67, 13.9, -0.02], ["Ru", 1.19, 2, 11, 2.37, 2.66, 13.6, -0.01], ["Ru", 1.75, 2, 11, 2.61, 2.69, 14.5, 0.01], ["Ru", 1.54, 2, 12, 2.52, 2.73, 14.3, 0.0], ["Ru", 2.22, 2, 11, 2.41, 2.65, 13.5, -0.01], ["Ru", 2.61, 2, 12, 2.61, 2.73, 14.2, 0.0], ["Ru", 3.14, 2, 12, 2.58, 2.71, 14.0, 0.01], ["Ru", "bulk", null, 12, 2.64, 2.67, 13.5, 0.0]]}, "r²SCAN_other_forms": [{"repeat_in_coincidence_cells": 1, "boundary_energy_J_m2": 2.22, "excess_volume_A3_per_A2": 0.31}, {"repeat_in_coincidence_cells": 1, "boundary_energy_J_m2": 2.293, "excess_volume_A3_per_A2": 0.35}], "r²SCAN_structure": {"about": "The relaxed bicrystal, in Cartesian Å. One boundary lies at z = 12.23, and the other at about 0.", "cell": [[4.684, 0.0, 0.0], [-2.342, 10.38, 0.0], [0.0, 0.0, 24.456]], "atoms": ["Ru 2.11 6.60 0.00", "Ru -0.45 5.00 0.00", "Ru 0.23 0.42 0.00", "Ru 1.86 4.00 0.00", "Ru 0.32 9.56 0.00", "Ru 2.69 1.57 1.19", "Ru -0.39 7.36 1.27", "Ru 0.29 2.76 1.54", "Ru 2.00 8.59 1.75", "Ru 2.79 4.08 2.22", "Ru -0.43 9.84 2.42", "Ru 0.41 5.24 2.61", "Ru 4.32 0.66 2.90", "Ru 2.71 6.49 3.14", "Ru 1.91 1.95 3.56", "Ru 0.43 7.74 3.73", "Ru -0.38 3.16 4.07", "Ru -1.97 8.96 4.27", "Ru 1.94 4.42 4.60", "Ru 0.40 10.21 4.86", "Ru -0.39 5.63 5.11", "Ru 0.37 1.05 5.42", "Ru 1.96 6.86 5.68", "Ru 2.74 2.30 6.01", "Ru -0.40 8.08 6.22", "Ru 0.38 3.52 6.55", "Ru 1.97 9.33 6.81", "Ru 2.73 4.75 7.12", "Ru 1.94 0.17 7.37", "Ru 0.40 5.96 7.62", "Ru 4.31 1.42 7.95", "Ru 2.72 7.22 8.16", "Ru 1.92 2.64 8.50", "Ru 0.43 8.43 8.67", "Ru -0.37 3.89 9.09", "Ru -1.98 9.72 9.32", "Ru 1.93 5.14 9.62", "Ru 2.77 0.54 9.81", "Ru -0.45 6.30 10.01", "Ru 0.34 1.79 10.48", "Ru 2.05 7.62 10.68", "Ru 2.73 3.02 10.96", "Ru -0.35 8.81 11.04", "Ru 2.80 5.38 12.23", "Ru 2.11 9.96 12.23", "Ru 0.49 6.38 12.23", "Ru 2.02 0.82 12.23", "Ru 0.23 3.77 12.23", "Ru -0.35 8.81 13.41", "Ru 2.73 3.02 13.49", "Ru 2.05 7.62 13.77", "Ru 0.34 1.79 13.98", "Ru -0.45 6.30 14.45", "Ru 2.77 0.54 14.64", "Ru 1.93 5.14 14.83", "Ru -1.98 9.72 15.13", "Ru -0.37 3.89 15.37", "Ru 0.43 8.43 15.78", "Ru 1.92 2.64 15.95", "Ru 2.72 7.22 16.29", "Ru 4.31 1.42 16.50", "Ru 0.40 5.96 16.83", "Ru 1.94 0.17 17.09", "Ru 2.73 4.75 17.34", "Ru 1.97 9.33 17.65", "Ru 0.38 3.52 17.90", "Ru -0.40 8.08 18.24", "Ru 2.74 2.30 18.44", "Ru 1.96 6.86 18.78", "Ru 0.37 1.05 19.03", "Ru -0.39 5.63 19.35", "Ru 0.40 10.21 19.59", "Ru 1.94 4.42 19.85", "Ru -1.97 8.96 20.18", "Ru -0.38 3.16 20.39", "Ru 0.43 7.74 20.73", "Ru 1.91 1.95 20.90", "Ru 2.71 6.49 21.32", "Ru 4.32 0.66 21.55", "Ru 0.41 5.24 21.85", "Ru -0.43 9.84 22.04", "Ru 2.79 4.08 22.24", "Ru 2.00 8.59 22.71", "Ru 0.29 2.76 22.91", "Ru -0.39 7.36 23.19", "Ru 2.69 1.57 23.27"]}, "notes_on_the_results": {"doubts": ["In r²SCAN the cleaved cell is spin-polarised."]}, "run_times": ["search for the boundary's low forms, on the learned potential NEP89 (in LAMMPS) and the learned potential PET-MAD, 2 runs: 361 to 460 s each on 16 vCPUs (AMD EPYC).", "r²SCAN relaxation of the bulk, in our DFT code (2 atoms): 21 s on 16 vCPUs (AMD EPYC).", "r²SCAN relaxation of one form of the boundary, with single points of it and of the perfect crystal, in our DFT code, 4 runs (86 to 88 atoms): 344 to 496 s each on 16 vCPUs (AMD EPYC).", "r²SCAN relaxation of one form of the boundary, with single points of it and of the perfect crystal, in our DFT code (176 atoms): 592 s on 32 vCPUs (AMD EPYC).", "r²SCAN single points of the bicrystal and the perfect crystal, in our DFT code, 3 runs (86 to 88 atoms): 1,481 to 1,987 s each on 16 vCPUs (AMD EPYC).", "search for the weakest cut, on the learned potential PET-MAD (86 atoms): 103 s on 16 vCPUs (AMD EPYC).", "r²SCAN relaxation and single point of the cleaved cell, in our DFT code, in which at least one calculation stopped for want of memory, 2 runs (86 atoms): 9,390 to 11,766 s each on 16 vCPUs (AMD EPYC).", "r²SCAN relaxation and single point of the cleaved cell, in our DFT code, 2 runs (86 atoms): 5,578 to 6,960 s each on 32 vCPUs (AMD EPYC).", "PBEsol relaxation of the bulk, in our DFT code (2 atoms): 17 s on 16 vCPUs (AMD EPYC).", "PBEsol single points of the bicrystal and the perfect crystal, in our DFT code (86 atoms): 1,447 s on 16 vCPUs (AMD EPYC).", "PBEsol single point of the cleaved cell, in our DFT code (86 atoms): 1,248 s on 16 vCPUs (AMD EPYC).", "RPBE relaxation of the bulk, in our DFT code (2 atoms): 17 s on 16 vCPUs (AMD EPYC).", "RPBE single points of the bicrystal and the perfect crystal, in our DFT code (86 atoms): 1,273 s on 16 vCPUs (Intel Xeon).", "RPBE single point of the cleaved cell, in our DFT code (86 atoms): 1,658 s on 16 vCPUs (AMD EPYC)."]}